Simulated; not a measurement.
{"formula": "ScZrPd2Sn2", "space_group": "R3m", "property": "relaxed structure and formation energy", "method": {"name": "r²SCAN", "program": "dft", "known_error": "On alloys and other crystals with few anions or none in our tests, it missed measured formation enthalpies by 0.05 eV per atom and volumes by 1.5% on average. Its competing phases and elements may have used any of our builds. Put on one zero, their energies agreed within 0.13 meV per atom in nine of ten, but about one magnetic run in fifty ended in another state."}, "notes": ["A learned potential took the relaxation's first steps, and DFT finished it. No distortion of lower symmetry was looked for, except any that an order of spins or orbitals brings, so the crystal may be unstable against one.", "The values with spin–orbit coupling rest on a further run, with no atom moved. All the others leave it out.", "The hull is built from a list of measured and predicted phases of these elements, in the same method. Most of those were relaxed by a learned potential and then loosely by DFT, which in a few left the potential's cell as it was.", "In our tests the cohesive energies of 22 transition metals missed by 0.4 eV per atom on average, and a compound carries its elements' errors in proportion.", "The states at the Fermi level are averaged over about 0.1 eV.", "A label such as Pd1 counts that element's sites, in the structure's order.", "Our list of phases has no other structure of this formula, so none was compared.", "r²SCAN puts grey tin, the reference for Sn, about 0.1 eV per atom too far below white tin, the metal (against the real difference in Mehl et al., arXiv:2010.07168). So a metal's formation energy can be about 0.1 eV too high for each Sn atom, as our fit to measured intermetallics also finds, with a wide scatter. That changes its energy above the hull only where elemental Sn is a competing phase."], "values": {"formation_energy_eV_per_atom": -0.859, "energy_above_hull_meV_per_atom": 12, "cohesive_energy_eV_per_atom": 4.93, "band_gap_eV": 0.0, "states_at_fermi_level_per_eV_per_atom": 0.47, "unenhanced_sommerfeld_coefficient_mJ_per_K2_per_mol_of_atoms": 1.11, "density_g_per_cm3": 7.54, "volume_Å3_per_atom": 21.52, "magnetic_order": "none", "formation_energy_with_spin_orbit_eV_per_atom": -0.859, "band_gap_with_spin_orbit_eV": 0.0, "states_at_fermi_level_with_spin_orbit_per_eV_per_atom": 0.47, "dimensions_of_bonding": 3, "is_polar": true, "nearest_neighbours_Å": {"Zr–Pd": 2.74, "Pd–Sn": 2.75, "Sc–Pd": 2.76}, "neighbours": {"Sc": "4 Pd (1 at 2.76 and 3 at 2.77 Å) and 6 Sn (3 at 3.17 and 3 at 3.19 Å)", "Zr": "4 Pd (3 at 2.74 and 1 at 2.76 Å) and 6 Sn (3 at 3.17 and 3 at 3.20 Å)", "Pd1": "3 Zr at 2.74 Å, 4 Sn (1 at 2.75 and 3 at 2.77 Å) and 1 Sc at 2.76 Å", "Pd2": "4 Sn (3 at 2.75 and 1 at 2.78 Å), 1 Zr at 2.76 Å and 3 Sc at 2.77 Å", "Sn1": "4 Pd at 2.75 Å, 3 Sc at 3.19 Å and 3 Zr at 3.20 Å", "Sn2": "4 Pd (3 at 2.77 and 1 at 2.78 Å), 3 Sc at 3.17 Å and 3 Zr at 3.17 Å"}, "lowest_mixture_of_other_formulas": [{"formula": "ScPdSn", "space_group": "P-62c", "share_of_atoms": 0.5, "formation_energy_eV_per_atom": -0.879, "structure_is_from": "the Materials Project"}, {"formula": "ZrPdSn", "space_group": "F-43m", "share_of_atoms": 0.5, "formation_energy_eV_per_atom": -0.863, "structure_is_from": "the Materials Project"}], "energy_above_that_mixture_meV_per_atom": 12}, "structure": {"cell": {"a": 4.499, "c": 22.098}, "sites": [["Sc", "3a", 0, 0, 0], ["Zr", "3a", 0, 0, 0.4977], ["Pd", "3a", 0, 0, 0.1249], ["Pd", "3a", 0, 0, 0.6227], ["Sn", "3a", 0, 0, 0.2492], ["Sn", "3a", 0, 0, 0.7485]], "relaxed_in": "r²SCAN", "before_relaxation": {"source": "a guess, made by putting other elements into another crystal's structure, and relaxing or resizing it with learned potentials", "space_group": "R3m", "cell": {"a": 4.497, "c": 22.047}, "sites": [["Sc", "3a", 0, 0, 0], ["Zr", "3a", 0, 0, 0.5002], ["Pd", "3a", 0, 0, 0.1256], ["Pd", "3a", 0, 0, 0.6244], ["Sn", "3a", 0, 0, 0.2505], ["Sn", "3a", 0, 0, 0.7494]]}}, "notes_on_the_results": {"notes": ["The formation energy is relative to hcp Sc (ferromagnetic in r²SCAN, unlike the real metal; the moments lower that metal by about 40 meV per Sc atom), ω-Zr (lower in r²SCAN than its usual form), fcc Pd (ferromagnetic in r²SCAN, unlike the real metal; the moments lower that metal by about 10 meV per Pd atom) and grey Sn.", "The relaxed crystal is itself among the listed phases, one built by analogy with a form of ScZrNi₂Sn₂.", "No lower state came from starting with parallel or opposed spins."]}, "run_times": {"relaxation_and_ground_state": ["The learned potential PET-MAD, first guess at the structure, which DFT may not use (6 atoms): 11 s on 4 vCPUs (AMD EPYC).", "r²SCAN single point, 7 runs: from 9 s (6 atoms, 64 k-points, spin-polarised) to 24 s (12 atoms, 128 k-points, spin-polarised, light settings) on 4 vCPUs (AMD EPYC), summing to 1.7 min.", "r²SCAN single point, 2 runs (12 atoms, 128 k-points, spin-polarised, light settings): 17 to 25 s each on 16 vCPUs (AMD EPYC).", "r²SCAN relaxation (6 atoms, 338 k-points, 5 steps): 17 s on 4 vCPUs (AMD EPYC).", "r²SCAN single point with band energies (6 atoms, 392 k-points, bands at 180 k-points): 41 s on 4 vCPUs (Intel Xeon).", "r²SCAN single point with density of states (6 atoms, 196 k-points, 1,568-point k-mesh for the density of states): 15 s on 4 vCPUs (AMD EPYC).", "r²SCAN+SOC single point with density of states (6 atoms, 196 k-points, 1,568-point k-mesh for the density of states): 22 s on 16 vCPUs (AMD EPYC).", "Together these used 29 vCPU-minutes."]}}